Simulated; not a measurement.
{"formula": "Sc3FeGa3Ge2", "space_group": "P-62m", "property": "relaxed structure and formation energy", "method": {"name": "r²SCAN", "program": "dft", "known_error": "On magnetic metals in our tests, it missed measured formation enthalpies by 0.08 eV per atom and volumes by 2% on average. Its competing phases and elements may have used one too. Put on one zero, their energies agreed within 0.13 meV per atom in nine of ten, but about one magnetic run in fifty ended in another state."}, "notes": ["A learned potential took the relaxation's first steps, and DFT finished it. No distortion of lower symmetry was looked for, except any that an order of spins or orbitals brings, so the crystal may be unstable against one.", "The hull is built from a list of measured and predicted phases of these elements, in the same method. Most of those were relaxed by a learned potential and then loosely by DFT, which in a few left the potential's cell as it was.", "In our tests the cohesive energies of 22 transition metals missed by 0.4 eV per atom on average, and a compound carries its elements' errors in proportion.", "Our list of phases has no other structure of this formula, so none was compared.", "r²SCAN puts the magnetic metals Cr, Fe and Co too low in energy beside many of their compounds, so one that has been made can seem unstable, most of all where that element is among its competing phases. In our tests, the formation energies of CoSb, Co₂P, Zr₂Co, HfCo₂, FeGe, FeSi and Cr₃Si lay about 0.1 to 0.2 eV per atom above measured ones, but those of Pt's alloys with Cr or Fe (CrPt₃, FePt, FePt₃ and Fe₃Pt) lay about as far below.", "r²SCAN can give a metal moments that are too large, or that the real one lacks, and can choose the wrong order."], "caution": "Some of these results are doubtful; see the notes after them.", "values": {"formation_energy_eV_per_atom": -0.626, "energy_above_hull_meV_per_atom": 18, "cohesive_energy_eV_per_atom": 4.3, "band_gap_eV": 0.0, "states_at_fermi_level_per_eV_per_atom": 0.24, "unenhanced_sommerfeld_coefficient_mJ_per_K2_per_mol_of_atoms": 0.57, "density_g_per_cm3": 5.94, "volume_Å3_per_atom": 16.94, "magnetic_order": "antiferromagnetic", "kind_of_order_is_decided_in_this_method": true, "net_moment_μB_per_formula_unit": 0.0, "dimensions_of_bonding": 3, "is_polar": false, "nearest_neighbours_Å": {"Fe–Ga": 2.52, "Ga–Ge": 2.62, "Sc–Fe": 2.69}, "neighbours": {"Sc": "1 Fe at 2.69 Å, 4 Ge at 2.83 Å, 6 Ga (4 at 3.07 and 2 at 3.13 Å) and 4 Sc at 3.51 Å", "Fe": "6 Ga at 2.52 Å and 3 Sc at 2.69 Å", "Ga": "2 Fe at 2.52 Å, 2 Ge at 2.62 Å, 2 Ga at 2.69 Å and 6 Sc (4 at 3.07 and 2 at 3.13 Å)", "Ge": "3 Ga at 2.62 Å and 6 Sc at 2.83 Å"}, "shortest_distances_of_other_pairs_Å": {"Ge–Ge": 3.85, "Fe–Fe": 3.96}, "lowest_mixture_of_other_formulas": [{"formula": "ScGe", "space_group": "Cmcm", "share_of_atoms": 0.444, "formation_energy_eV_per_atom": -0.895, "structure_is_from": "the Materials Project"}, {"formula": "ScFe6Ga6", "space_group": "Immm", "share_of_atoms": 0.241, "formation_energy_eV_per_atom": -0.275, "structure_is_from": "the Materials Project"}, {"formula": "ScGa2", "space_group": "Imma", "share_of_atoms": 0.167, "formation_energy_eV_per_atom": -0.624, "structure_is_from": "the Materials Project"}, {"formula": "ScGa3", "space_group": "Pm-3m", "share_of_atoms": 0.148, "formation_energy_eV_per_atom": -0.513, "structure_is_from": "the Materials Project"}], "energy_above_that_mixture_meV_per_atom": 18}, "structure": {"cell": {"a": 6.668, "c": 3.959}, "sites": [["Sc", "3f", 0.4039, 0, 0], ["Fe", "1a", 0, 0, 0], ["Ga", "3g", 0.7667, 0, 0.5], ["Ge", "2d", "1/3", "2/3", 0.5]], "relaxed_in": "r²SCAN", "before_relaxation": {"source": "a calculated one from the Alexandria database", "space_group": "P-62m", "cell": {"a": 6.685, "c": 3.979}, "sites": [["Sc", "3f", 0.403, 0, 0], ["Fe", "1a", 0, 0, 0], ["Ga", "3g", 0.7671, 0, 0.5], ["Ge", "2d", "1/3", "2/3", 0.5]]}}, "notes_on_the_results": {"notes": ["The states at the Fermi level are averaged over about 0.1 eV. Its bands overlap so little that this average may be what gives it most of them, so they and the Sommerfeld coefficient are only rough.", "The formation energy is relative to hcp Sc (ferromagnetic in r²SCAN, unlike the real metal; the moments lower that metal by about 40 meV per Sc atom), ferromagnetic bcc Fe, α-Ga and diamond Ge.", "It has no gap, as the valence and conduction bands overlap, by at least 0.15 eV."]}, "run_times": {"relaxation_and_ground_state": ["The learned potential PET-OMat, first guess at the structure, which DFT may not use (9 atoms): 11 s on 4 vCPUs (AMD EPYC).", "r²SCAN single point, 6 runs (9 atoms): from 16 s (360 k-points, light settings) to 45 s (360 k-points, spin-polarised, light settings) on 4 vCPUs (AMD EPYC), summing to 2.9 min.", "r²SCAN single point, 4 runs (18 atoms, spin-polarised): from 17 s to 38 s (both of those: 180 k-points, light settings) on 16 vCPUs (AMD EPYC), summing to 1.9 min.", "r²SCAN relaxation, 2 runs (9 atoms, 360 k-points, 5 steps): 32 to 48 s each on 4 vCPUs (AMD EPYC).", "r²SCAN relaxation, 3 runs (spin-polarised): from 30 s (18 atoms, 135 k-points, 6 steps) to 34 s (9 atoms, 243 k-points, 8 steps) on 16 vCPUs (AMD EPYC), summing to 94 s.", "r²SCAN single point with band energies, 3 runs (18 atoms, 448 k-points, spin-polarised): from 39 s (bands at 30 k-points) to 96 s (bands at 210 k-points) on 16 vCPUs (AMD EPYC), summing to 3.3 min.", "Together these used 2.1 vCPU-hours."]}}